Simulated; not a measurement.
{"formula": "Co3C", "space_group": "Pnma", "property": "phonon spectrum", "method": {"name": "harmonic phonons by finite displacements in r²SCAN", "program": "The DFT code for the forces and phonopy 4.13 for the interpolation, with our own scripts for the force constants and sums", "known_error": "In our tests on crystals that r²SCAN makes magnetic metals, the highest optical frequency at Γ, without any longitudinal shift, was typically 4% from the measured one and at worst 19% (12 crystals), but it gave a stable ferromagnet (hcp Co) a large imaginary mode in two programs."}, "notes": ["The force constants are from frozen waves at 10 distinct wavevectors, on a superlattice that is at least 13 Å across.", "The k-mesh stands for a supercell 39 Å across, and not the 48 or more that we aim at in a metal, to keep within our limits on one calculation's memory and time.", "The electrons are smeared by 0.15 eV, which weakens any anomaly that comes from the Fermi surface.", "The sums over the modes are given whether or not the crystal survives to each temperature, and leave out anharmonicity, thermal expansion, the electrons' part and the spins' part.", "The k-points can move a metal's low modes far: in our tests a denser mesh raised one by half in one metal, and made a large imaginary one real in another.", "The spectrum is that of this magnetic state, and weak moments that the real metal lacks could hide an instability.", "An instability that the Fermi surface causes between the calculated wavevectors could be missed, as could a weak one to a uniform strain.", "The Debye temperature is that of a Debye spectrum with the same mean frequency, and can lie far from the usual one, which rests on the sound waves.", "The dispersion's lines are in the reciprocal axes of the conventional cell, and run from Γ up to the wave that doubles the primitive cell. A point with * is interpolated, which is least sure for the lowest branches, and can make a real mode imaginary.", "Wavevectors q are in the reciprocal axes of the conventional cell.", "The remaining notes are on the crystal's structure and ground state.", "r²SCAN puts the magnetic metals Cr, Fe and Co too low in energy beside many of their compounds, so one that has been made can seem unstable, most of all where that element is among its competing phases.", "r²SCAN can give a metal moments that are too large, or that the real one lacks, and can choose the wrong order."], "caution": "The crystal's structure or ground state is in some doubt; see the notes after the results.", "values": {"has_imaginary_modes": false, "highest_frequency_cm-1": 607, "optical_frequencies_at_gamma_cm-1": [87, 105, 149, 152, 155, 160, 164, 164, 165, 183, 185, 208, 208, 212, 212, 213, 218, 221, 226, 231, 233, 234, 235, 236, 237, 245, 259, 267, 268, 294, 300, 303, 324, 344, 359, 381, 410, 505, 513, 514, 515, 576, 585, 602, 604], "frequencies_at_zone_boundary_cm-1": {"q = (0, 1/2, 0)": [55, 55, 91, 91, 141, 141, 155, 155, 157, 157, 172, 172, 174, 174, 182, 182, 206, 206, 216, 216, 220, 220, 224, 224, 231, 231, 231, 231, 246, 246, 288, 288, 301, 301, 308, 308, 350, 350, 391, 391, 509, 509, 514, 514, 578, 578, 601, 601], "q = (0, 0, 1/2)": [55, 55, 125, 125, 149, 149, 157, 157, 157, 157, 175, 175, 178, 178, 191, 191, 193, 193, 210, 210, 218, 218, 224, 224, 234, 234, 238, 238, 250, 250, 283, 283, 290, 290, 318, 318, 326, 326, 402, 402, 501, 501, 512, 512, 592, 592, 606, 606], "q = (1/2, 0, 0)": [96, 96, 118, 118, 121, 121, 151, 151, 162, 162, 178, 178, 197, 197, 198, 198, 201, 201, 210, 210, 214, 214, 227, 227, 228, 228, 234, 234, 247, 247, 266, 266, 287, 287, 321, 321, 365, 365, 397, 397, 521, 521, 527, 527, 579, 579, 590, 590], "q = (1/2, 0, 1/2)": [100, 100, 136, 136, 139, 139, 161, 161, 162, 162, 171, 171, 178, 178, 191, 191, 200, 200, 206, 206, 212, 212, 223, 223, 239, 239, 242, 242, 243, 243, 266, 266, 301, 301, 319, 319, 377, 377, 380, 380, 517, 517, 522, 522, 592, 592, 595, 595], "q = (0, 1/2, 1/2)": [108, 108, 133, 133, 145, 145, 146, 146, 157, 157, 161, 161, 171, 171, 192, 192, 199, 199, 205, 205, 211, 211, 219, 219, 228, 228, 247, 247, 258, 258, 285, 285, 291, 291, 318, 318, 332, 332, 394, 394, 503, 503, 512, 512, 594, 594, 607, 607], "q = (1/2, 1/2, 0)": [119, 119, 119, 119, 138, 138, 138, 138, 169, 169, 169, 169, 180, 180, 180, 180, 207, 207, 207, 207, 216, 216, 216, 216, 237, 237, 237, 237, 259, 259, 259, 259, 309, 309, 309, 309, 381, 381, 381, 381, 526, 526, 526, 526, 586, 586, 586, 586], "q = (1/2, 1/2, 1/2)": [127, 127, 127, 127, 153, 153, 153, 153, 169, 169, 169, 169, 182, 182, 182, 182, 191, 191, 191, 191, 221, 221, 221, 221, 231, 231, 231, 231, 265, 265, 265, 265, 309, 309, 309, 309, 374, 374, 374, 374, 519, 519, 519, 519, 593, 593, 593, 593]}, "dispersion_cm-1": {"(ζ, 0, 0)": {"ζ = 0": [0, 0, 0, 87, 105, 149, 152, 155, 160, 164, 164, 165, 183, 185, 208, 208, 212, 212, 213, 218, 221, 226, 231, 233, 234, 235, 236, 237, 245, 259, 267, 268, 294, 300, 303, 324, 344, 359, 381, 410, 505, 513, 514, 515, 576, 585, 602, 604], "ζ = 1/4*": [61, 64, 94, 106, 116, 148, 149, 152, 156, 157, 167, 172, 179, 195, 198, 204, 204, 207, 208, 217, 220, 226, 229, 231, 231, 231, 239, 240, 252, 253, 254, 274, 291, 291, 308, 326, 352, 374, 375, 407, 512, 514, 521, 523, 577, 582, 591, 603], "ζ = 1/2": [96, 96, 118, 118, 121, 121, 151, 151, 162, 162, 178, 178, 197, 197, 198, 198, 201, 201, 210, 210, 214, 214, 227, 227, 228, 228, 234, 234, 247, 247, 266, 266, 287, 287, 321, 321, 365, 365, 397, 397, 521, 521, 527, 527, 579, 579, 590, 590]}, "(0, ζ, 0)": {"ζ = 0": [0, 0, 0, 87, 105, 149, 152, 155, 160, 164, 164, 165, 183, 185, 208, 208, 212, 212, 213, 218, 221, 226, 231, 233, 234, 235, 236, 237, 245, 259, 267, 268, 294, 300, 303, 324, 344, 359, 381, 410, 505, 513, 514, 515, 576, 585, 602, 604], "ζ = 1/4*": [22, 47, 80, 80, 122, 128, 152, 156, 158, 160, 168, 171, 180, 185, 195, 202, 212, 213, 215, 215, 220, 220, 224, 226, 227, 233, 235, 241, 241, 253, 276, 281, 297, 300, 303, 320, 345, 356, 383, 404, 506, 513, 513, 515, 576, 582, 602, 603], "ζ = 1/2": [55, 55, 91, 91, 141, 141, 155, 155, 157, 157, 172, 172, 174, 174, 182, 182, 206, 206, 216, 216, 220, 220, 224, 224, 231, 231, 231, 231, 246, 246, 288, 288, 301, 301, 308, 308, 350, 350, 391, 391, 509, 509, 514, 514, 578, 578, 601, 601]}, "(0, 0, ζ)": {"ζ = 0": [0, 0, 0, 87, 105, 149, 152, 155, 160, 164, 164, 165, 183, 185, 208, 208, 212, 212, 213, 218, 221, 226, 231, 233, 234, 235, 236, 237, 245, 259, 267, 268, 294, 300, 303, 324, 344, 359, 381, 410, 505, 513, 514, 515, 576, 585, 602, 604], "ζ = 1/4*": [24, 66, 80, 118, 122, 152, 154, 158, 160, 161, 163, 167, 175, 178, 193, 202, 205, 208, 212, 213, 221, 223, 223, 231, 236, 237, 238, 244, 244, 254, 269, 275, 289, 309, 312, 316, 335, 338, 398, 406, 505, 508, 510, 515, 583, 588, 603, 603], "ζ = 1/2": [55, 55, 125, 125, 149, 149, 157, 157, 157, 157, 175, 175, 178, 178, 191, 191, 193, 193, 210, 210, 218, 218, 224, 224, 234, 234, 238, 238, 250, 250, 283, 283, 290, 290, 318, 318, 326, 326, 402, 402, 501, 501, 512, 512, 592, 592, 606, 606]}}, "density_of_states": {"bin_width_cm-1": 40, "percent_of_modes": [0, 1, 5, 12, 17, 21, 9, 9, 3, 5, 1, 0, 6, 2, 6, 2]}, "mean_frequency_cm-1": 276, "mean_frequency_by_element_cm-1": {"Co": 214, "C": 461}, "debye_temperature_of_the_mean_frequency_K": 529, "widest_gap_cm-1": 91, "branch_groups": [{"branches": 40, "range_cm-1": [0, 410], "kinetic_energy_percent": {"Co": 88, "C": 12}}, {"branches": 4, "range_cm-1": [501, 528], "kinetic_energy_percent": {"C": 89, "Co": 11}}, {"branches": 4, "range_cm-1": [576, 607], "kinetic_energy_percent": {"C": 94}}], "zero_point_energy_meV_per_atom": 51.3, "vibrational_free_energy_meV_per_atom": {"50 K": 51, "100 K": 50, "200 K": 39, "298 K": 19, "600 K": -80, "1000 K": -270}, "vibrational_entropy_J_per_K_mol_atoms": {"50 K": 1.0, "100 K": 5.3, "200 K": 15.2, "298 K": 23.1, "600 K": 39.0, "1000 K": 51.4}, "isochoric_heat_capacity_J_per_K_mol_atoms": {"50 K": 2.9, "100 K": 10.2, "200 K": 18.0, "298 K": 21.2, "600 K": 23.9, "1000 K": 24.5}, "isochoric_specific_heat_at_298_K_J_per_g_K": 0.448, "mean_on_site_force_constant_N_per_m": {"Co": 180, "C": 163}, "rms_displacement_along_one_axis_at_298_K_Å": {"Co": 0.068, "C": 0.084}, "rms_displacement_along_one_axis_at_0_K_Å": {"Co": 0.039, "C": 0.06}, "rms_displacement_by_axis_at_298_K_Å": {"Co": {"a": 0.064, "b": 0.07, "c": 0.07}, "C": {"a": 0.065, "b": 0.107, "c": 0.076}}}, "structure": {"cell": {"a": 4.898, "b": 6.645, "c": 4.432}, "sites": [["Co", "4c", 0.0361, 0.25, 0.1594], ["Co", "8d", 0.1822, 0.0695, 0.6657], ["C", "4c", 0.3795, 0.25, 0.9444]], "relaxed_in": "r²SCAN", "starting_structure": "a calculated one from the Materials Project"}, "ground_state": {"method": "r²SCAN", "program": "dft", "energy_above_hull_meV_per_atom": 234, "magnetic_order": "ferromagnetic"}, "notes_on_the_results": {"notes": ["The zone's boundary is listed only where a wave doubles the cell. The softest mode there has 91% of its kinetic energy on Co, and moves the atoms mostly along c. C moves furthest.", "The forces are those of its calculated ferromagnetic order at 0 K.", "The remaining notes are on the crystal's structure and ground state.", "Learned potentials relaxed some other structures of this formula and put them higher, and DFT didn't calculate them, so one may still be lower."]}, "run_times": {"this_property": ["r²SCAN single point, 86 runs (spin-polarised): from 30 s (16 atoms, 384 k-points) to 25 min (64 atoms, 96 k-points) on 16 vCPUs, summing to 9.7 h.", "phonopy, phonon spectrum and thermal properties from given force constants (16 atoms): 4 s on 4 vCPUs (AMD EPYC).", "phonopy, phonon density of states from given force constants (16 atoms): 3 s on 4 vCPUs (AMD EPYC).", "phonopy, phonon dispersion from given force constants (16 atoms): 3 s on 4 vCPUs (AMD EPYC).", "Together these used 155 vCPU-hours."]}}